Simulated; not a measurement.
{"material": "amorphous In₄₁Zn₃₁Ga₂₈ oxide", "family": "amorphous oxide semiconductors", "design": {"base": "In", "second": "Ga", "second_percent": 28, "third": "Zn", "third_percent": 31, "fourth": null, "fourth_percent": 0}, "nominal_atomic_percent": {"Ga": 11.94, "In": 17.48, "O": 57.36, "Zn": 13.22}, "method": "One cell of this glass, which learned potentials quenched from the melt and DFT then relaxed. One cell's values scatter about the glass's. Springs kept the hot anions from pairing. So fast a quench leaves more disorder than a real glass has, and the composition may really crystallise or unmix. VASP then calculated the cells in r²SCAN+rVV10 at one k-point, without spin. A cell counts as relaxed if no force is over 0.15 eV/Å. A learned potential proposes how the ions follow a strain or a field, and directions in which it slides are pinned. That can leave one cell's modulus a fifth too high. The moduli are Voigt's averages, an upper bound. Neighbours are counted within 1.32 times the cation's usual distance to its three nearest anions, and their means are over the cations. The mean bond length averages each kind of bond's median. The formation energy is from the elements' crystals and molecules, whose runs had their own cutoff and k-meshes, with no correction. The electrons' responses are plain r²SCAN's. The spectrum is of independent electrons on a finer mesh, with the empty bands raised by HSE06's shift. Tauc's line is fitted where α is 30,000 to 200,000 per cm, and no gap is given where it ends well below the cells' lowest transitions. The index is at 633 nm, from ε∞ in a finite field, with that spectrum's dispersion.", "check_against_measurements": {"summary": "Against measurements on dense films and bulk glasses of oxides and oxynitrides, this method's mean error, and its root-mean-square error in a change, were: density 1% low and 5% (45 cases); Young's modulus 18% low and 21% (29 cases); index 1% high and 3% (34 cases); dielectric constant κ 3% low and 37% (76 cases); Tauc gap 13% low and 23% (31 cases, and 1 with no value). Over amorphous materials of all sorts, they were 1% high and 2% for 50 bond lengths, and 1% high and 13% for 53 coordination numbers. No formation energy or thermal conductivity was compared.", "properties": {"density": {"bar": "met", "least_change_taken_as_resolved": "12%"}, "Young's modulus": {"bar": "missed, with an error in a change of 21% (23% among films), against a bar of 11% and 64% for predicting no change", "least_change_taken_as_resolved": "26%"}, "refractive index": {"bar": "missed, with an error in a change of 4.1% among films, against a bar of 3.5% and 19% for predicting no change", "least_change_taken_as_resolved": "7%"}, "dielectric constant κ": {"bar": "missed, with an error in a change of 37% (45% among films), against a bar of 15% and 90% for predicting no change", "least_change_taken_as_resolved": "57%"}, "mean bond length": {"bar": "missed, with an error in a change of 2.7% among films, against a bar of 2% and 22% for predicting no change", "least_change_taken_as_resolved": "4%"}, "mean coordination number": {"bar": "missed, with an error in a change of 13% (15% among films), against a bar of 10% and 69% for predicting no change", "least_change_taken_as_resolved": "17%"}}}, "atoms_in_the_cell": {"Ga": 12, "In": 18, "O": 59, "Zn": 14}, "density_g_per_cm3": 6.114, "youngs_modulus_gpa": 102.714, "mean_coordination": 4.909, "mean_bond_length_angstrom": 2.04, "formation_energy_ev_per_atom": -1.766, "bulk_modulus_gpa": 113.552, "shear_modulus_gpa": 38.063, "failures": [], "structure_from_the_learned_potential": {"cubic_cell_side_angstrom": 10.953, "positions_angstrom": {"Ga": [[6.008, 3.375, 9.429], [10.212, 3.01, 7.617], [3.135, 8.67, 3.905], [1.994, 1.518, 10.316], [8.204, 3.924, 5.304], [7.44, 10.222, 10.365], [8.636, 8.501, 8.053], [3.117, 9.989, 9.041], [8.487, 10.134, 5.506], [1.891, 1.714, 6.787], [0.174, 1.154, 1.626], [9.125, 7.083, 5.585]], "In": [[8.395, 0.157, 2.417], [10.808, 10.893, 8.719], [10.772, 0.687, 4.669], [10.354, 8.297, 0.056], [8.685, 5.769, 10.288], [9.574, 5.269, 2.37], [3.672, 7.268, 6.392], [2.941, 1.113, 3.73], [3.787, 6.504, 9.816], [6.493, 3.271, 2.195], [2.814, 3.802, 1.817], [4.578, 3.779, 4.753], [8.858, 2.603, 10.628], [0.518, 6.13, 7.824], [0.662, 3.804, 4.439], [7.748, 1.091, 7.842], [6.442, 6.034, 7.49], [5.038, 0.99, 0.674]], "O": [[4.153, 10.464, 7.62], [7.47, 1.084, 10.072], [3.228, 8.694, 10.474], [4.713, 5.409, 6.069], [7.486, 5.008, 1.884], [5.918, 7.858, 2.41], [4.611, 8.671, 5.039], [5.365, 6.7, 0.097], [6.761, 10.918, 6.142], [9.363, 10.828, 7.118], [5.835, 10.108, 0.335], [2.471, 5.406, 0.248], [10.8, 6.53, 9.869], [8.508, 9.646, 0.821], [3.5, 0.526, 10.188], [1.438, 9.528, 8.28], [8.657, 0.857, 4.477], [7.928, 8.411, 6.218], [7.229, 9.678, 8.623], [7.949, 6.87, 8.704], [1.85, 0.407, 5.474], [9.784, 1.783, 8.949], [2.795, 7.027, 3.189], [0.896, 5.405, 5.816], [1.376, 2.869, 0.394], [7.734, 4.041, 9.573], [9.396, 1.755, 1.44], [6.519, 1.203, 2.434], [10.417, 9.592, 5.111], [9.676, 9.313, 9.406], [0.797, 5.136, 2.647], [7.913, 9.349, 3.66], [7.924, 5.677, 5.935], [8.553, 2.981, 6.834], [4.752, 4.461, 2.631], [0.906, 0.156, 0.189], [2.028, 8.142, 5.424], [5.121, 7.657, 7.814], [9.858, 4.359, 0.405], [2.942, 10.085, 2.778], [6.682, 3.306, 4.461], [1.454, 1.35, 8.534], [5.081, 4.878, 8.778], [2.681, 3.439, 3.991], [0.836, 1.875, 3.207], [0.266, 2.422, 6.127], [5.965, 2.206, 8.004], [0.241, 4.211, 8.543], [4.654, 1.567, 4.915], [2.639, 6.215, 8.061], [3.318, 2.819, 6.865], [10.513, 10.606, 2.651], [10.232, 7.609, 7.039], [3.527, 1.791, 1.852], [5.539, 2.957, 0.202], [9.029, 6.993, 1.087], [0.787, 8.292, 1.559], [9.546, 4.01, 4.07], [9.996, 7.015, 3.944]], "Zn": [[4.667, 1.253, 6.927], [0.748, 9.128, 6.497], [6.205, 8.733, 4.141], [1.171, 6.576, 4.323], [3.567, 4.515, 7.559], [2.128, 9.681, 1.016], [7.742, 8.171, 1.906], [5.779, 9.484, 7.296], [5.697, 5.994, 1.879], [10.541, 8.791, 3.267], [1.784, 6.606, 1.605], [5.008, 8.482, 0.668], [6.577, 1.251, 4.591], [0.674, 4.606, 10.498]]}}, "structure_relaxed_by_dft": {"cubic_cell_side_angstrom": 10.896, "positions_angstrom": {"Ga": [[5.962, 3.359, 9.373], [10.161, 2.97, 7.594], [3.317, 8.557, 3.823], [2.0, 1.51, 10.244], [8.154, 3.848, 5.274], [7.377, 10.142, 10.294], [8.618, 8.527, 7.953], [3.139, 9.919, 9.002], [8.482, 10.081, 5.441], [1.896, 1.708, 6.736], [0.197, 1.244, 1.534], [9.076, 6.993, 5.543]], "In": [[8.358, 0.171, 2.374], [10.773, 10.803, 8.719], [10.711, 0.737, 4.566], [10.266, 8.294, 0.117], [8.654, 5.783, 10.186], [9.515, 5.261, 2.366], [3.622, 7.222, 6.4], [2.929, 1.074, 3.672], [3.809, 6.497, 9.772], [6.46, 3.266, 2.207], [2.756, 3.788, 1.845], [4.54, 3.739, 4.78], [8.772, 2.616, 10.55], [0.486, 6.175, 7.796], [0.67, 3.826, 4.443], [7.689, 1.037, 7.806], [6.399, 5.992, 7.475], [5.034, 0.991, 0.657]], "O": [[4.096, 10.372, 7.517], [7.379, 1.084, 10.047], [3.19, 8.644, 10.445], [4.687, 5.387, 6.067], [7.422, 5.024, 2.022], [5.85, 7.841, 2.541], [4.684, 8.572, 5.099], [5.321, 6.669, 0.196], [6.727, 10.843, 6.071], [9.28, 10.615, 7.135], [5.765, 10.03, 0.313], [2.462, 5.313, 0.22], [10.757, 6.551, 9.844], [8.431, 9.585, 0.822], [3.538, 0.575, 10.058], [1.464, 9.485, 8.2], [8.618, 0.88, 4.439], [7.795, 8.328, 6.064], [7.152, 9.66, 8.531], [7.866, 6.908, 8.657], [1.83, 0.348, 5.461], [9.701, 1.727, 8.908], [2.888, 6.933, 3.101], [0.912, 5.437, 5.793], [1.255, 2.779, 0.432], [7.686, 4.063, 9.458], [9.323, 1.782, 1.418], [6.469, 1.185, 2.413], [10.415, 9.585, 5.066], [9.587, 9.283, 9.405], [0.821, 5.099, 2.616], [7.989, 9.294, 3.599], [7.873, 5.594, 5.927], [8.51, 2.877, 6.788], [4.694, 4.399, 2.658], [0.899, 0.113, 0.113], [2.079, 8.116, 5.302], [5.042, 7.598, 7.869], [9.766, 4.359, 0.403], [3.035, 10.003, 2.734], [6.615, 3.245, 4.462], [1.407, 1.402, 8.475], [5.013, 4.858, 8.768], [2.659, 3.388, 4.016], [0.867, 1.896, 3.161], [0.267, 2.404, 6.077], [5.927, 2.192, 7.942], [0.169, 4.242, 8.506], [4.591, 1.507, 4.876], [2.59, 6.197, 8.053], [3.321, 2.817, 6.811], [10.496, 10.592, 2.568], [10.095, 7.582, 7.002], [3.457, 1.773, 1.777], [5.537, 2.968, 0.224], [8.941, 6.957, 1.081], [0.781, 8.237, 1.599], [9.508, 3.96, 4.045], [9.96, 6.957, 3.904]], "Zn": [[4.659, 1.211, 6.872], [1.026, 9.387, 6.302], [6.373, 8.543, 4.324], [1.192, 6.588, 4.256], [3.49, 4.498, 7.556], [2.096, 9.629, 1.032], [7.645, 8.112, 1.908], [5.725, 9.389, 7.19], [5.598, 5.979, 1.996], [10.464, 8.773, 3.25], [1.796, 6.574, 1.545], [4.936, 8.443, 0.78], [6.507, 1.2, 4.535], [0.649, 4.602, 10.453]]}}, "run_times": ["melt and quench on the learned potential PET-MAD-S 1.6 (with VASP's single points, to correct its pressure), 6 runs (96 to 103 atoms): 3,188 to 4,651 s each on 16 vCPUs (AMD EPYC).", "r²SCAN+rVV10 relaxation in VASP, 6 runs (96 to 103 atoms): 2,521 to 7,274 s each on 16 vCPUs (AMD EPYC).", "r²SCAN response to a field in VASP, 4 runs (96 to 103 atoms): 1,683 to 5,808 s each on 16 vCPUs (AMD EPYC, Intel Xeon).", "r²SCAN+rVV10 force constants in VASP, 4 runs (96 to 103 atoms): 1,408 to 2,321 s each on 16 vCPUs (AMD EPYC).", "r²SCAN+rVV10 elastic constants in VASP, 6 runs (96 to 103 atoms): 2,405 to 4,410 s each on 16 vCPUs (AMD EPYC, Intel Xeon).", "HSE06 levels in VASP, 4 runs (96 to 103 atoms): 288 to 614 s each on 16 vCPUs (AMD EPYC, Intel Xeon).", "r²SCAN optical spectrum in VASP, 4 runs (96 to 103 atoms): 1,573 to 3,039 s each on 16 vCPUs (AMD EPYC, Intel Xeon)."]}